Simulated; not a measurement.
{"formula": "La3Rh", "space_group": "Cmcm", "property": "magnetic ground state among collinear orders", "method": {"name": "r²SCAN", "program": "dft", "known_error": "On metals with no moment on V to Ni or in an f shell in our tests, it told rightly whether a magnet has a net moment or is an antiferromagnet in 4 of 7, gave moments to 7 of 18 that have no magnetic order, and made weak magnets' moments several times too large. Its competing phases and elements may have used any of our builds. Put on one zero, their energies agreed within 0.13 meV per atom in nine of ten, but about one magnetic run in fifty ended in another state."}, "notes": ["The moments are spins alone, and a site's is that within a sphere whose radius is about 0.4 of its atom's shortest bond.", "A label such as La2 counts that element's sites, in the structure's order.", "The polarisation is averaged over about 0.1 eV."], "caution": "Some of these results are doubtful; see the notes after them.", "structure": {"cell": {"a": 3.922, "b": 12.452, "c": 10.395}, "sites": [["La", "4c", 0, 0.0916, 0.25], ["La", "8f", 0, 0.3568, 0.07], ["Rh", "4c", 0, 0.7672, 0.25]], "relaxed_in": "r²SCAN", "starting_structure": "a calculated one from the Alexandria database"}, "values": {"magnetic_order": "ferromagnetic", "kind_of_order_is_decided_in_this_method": true, "net_moment_μB_per_formula_unit": 0.23, "magnetisation_T": 0.021, "site_moments_μB": {"La2": 0.08}, "spin_polarisation_at_fermi_level_percent": 2, "list_of_orders": [{"order": "parallel spins", "energy_meV_per_magnetic_atom": 0}, {"order": "no moments", "energy_meV_per_magnetic_atom": 13.4}]}, "ground_state": {"method": "r²SCAN", "program": "dft", "energy_above_hull_meV_per_atom": 38}, "notes_on_the_results": {"notes": ["By their coarse meshes of k-points, the list's energies can be several meV off.", "Another structure of this formula, one built by analogy with a form of La₃Ir, in space group Pnma, lies 36 meV per atom below the crystal.", "DFT often gives a metal weak moments that the real one lacks, so this one's may not be real.", "This is the lowest state found from nine collinear starts. The list's distances and energies, per magnetic atom, are from rougher runs with fewer k-points, on the structure relaxed from parallel spins. With the two compared states relaxed and with the full k-points, the best other state lies 9.7 meV per magnetic atom higher. The atoms that count as magnetic here are 2/3 of the La."]}}